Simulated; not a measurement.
{"formula": "Li2TaO3", "space_group": "Fddd", "property": "phonon spectrum", "method": {"name": "harmonic phonons by finite displacements in r²SCAN", "program": "The DFT code for the forces and phonopy 4.13 for the interpolation, with our own scripts for the force constants and sums", "known_error": "In our tests of r²SCAN on insulators without moments, the highest optical frequency at Γ, without any longitudinal shift, was typically 1.3% from the measured one (91 crystals) and the entropy at 298 K 1.2% (62), with nine in ten within about 6 and 4%, but one soft polar mode was 30% too low."}, "notes": ["The force constants are from frozen waves at 5 distinct wavevectors, on a superlattice that is at least 10 Å across.", "The LO–TO splitting is from Born charges and ε∞ found by perturbation theory with r²SCAN.", "The optical frequencies at Γ are without the shift of the longitudinal modes.", "The sums over the modes are given whether or not the crystal survives to each temperature, and leave out anharmonicity and thermal expansion.", "An instability between the calculated wavevectors could be missed, as could a weak one to a uniform strain.", "The Debye temperature is that of a Debye spectrum with the same mean frequency, and can lie far from the usual one, which rests on the sound waves.", "The dispersion's lines are in the reciprocal axes of the conventional cell, and run from Γ up to the wave that doubles the primitive cell. A point with * is interpolated, which is least sure for the lowest branches, and can make a real mode imaginary. At ζ = 0 the longitudinal modes have their shift for that direction.", "Wavevectors q are in the reciprocal axes of the conventional cell. After ≡ comes the shortest equivalent one.", "The values leave out spin–orbit coupling."], "structure": {"origin_choice": 2, "cell": {"a": 6.141, "b": 8.515, "c": 17.503}, "sites": [["Li", "16g", 0.125, 0.125, 0.0472], ["Li", "16g", 0.125, 0.125, 0.3699], ["Ta", "16g", 0.125, 0.125, 0.5498], ["O", "16e", 0.3645, 0.125, 0.125], ["O", "32h", 0.1239, 0.3551, 0.7125]], "relaxed_in": "r²SCAN", "starting_structure": "a calculated one from the Alexandria database"}, "values": {"has_imaginary_modes": false, "highest_frequency_cm-1": 737, "optical_frequencies_at_gamma_cm-1": [89, 97, 100, 105, 108, 142, 147, 160, 163, 178, 182, 201, 221, 225, 225, 229, 238, 246, 251, 255, 256, 256, 259, 259, 267, 278, 280, 289, 302, 324, 330, 345, 355, 363, 368, 368, 373, 385, 390, 394, 399, 402, 425, 438, 441, 442, 458, 462, 470, 470, 477, 479, 486, 487, 489, 506, 514, 521, 551, 572, 609, 611, 614, 620, 634, 645, 647, 694, 702], "highest_longitudinal_frequency_at_gamma_cm-1": 737, "frequencies_at_zone_boundary_cm-1": {"q = (0, 0, 1)": [49, 49, 71, 71, 102, 102, 108, 108, 121, 121, 161, 161, 194, 194, 205, 205, 224, 224, 237, 237, 246, 246, 253, 253, 262, 262, 268, 268, 289, 289, 302, 302, 325, 325, 362, 362, 376, 376, 382, 382, 388, 388, 399, 399, 401, 401, 437, 437, 463, 463, 472, 472, 477, 477, 483, 483, 502, 502, 514, 514, 527, 527, 589, 589, 618, 618, 623, 623, 668, 668, 701, 701], "q = (1/2, 1/2, 1/2)": [59, 86, 94, 103, 109, 126, 127, 136, 145, 156, 158, 183, 190, 196, 205, 216, 220, 223, 229, 235, 238, 242, 254, 259, 261, 270, 288, 290, 292, 295, 302, 305, 322, 328, 338, 339, 345, 361, 370, 389, 390, 395, 405, 406, 417, 420, 427, 438, 452, 453, 456, 459, 462, 477, 479, 484, 486, 490, 498, 503, 560, 567, 582, 588, 606, 609, 631, 651, 680, 699, 713, 714], "q = (1, 0, 0) ≡ (0, 1, 1)": [74, 74, 100, 100, 127, 127, 135, 135, 156, 156, 175, 175, 179, 179, 181, 181, 222, 222, 240, 240, 243, 243, 253, 253, 278, 278, 284, 284, 296, 296, 302, 302, 312, 312, 328, 328, 333, 333, 386, 386, 408, 408, 411, 411, 413, 413, 431, 431, 434, 434, 443, 443, 477, 477, 482, 482, 492, 492, 502, 502, 580, 580, 586, 586, 604, 604, 661, 661, 672, 672, 721, 721], "q = (0, 1, 0)": [86, 86, 101, 101, 118, 118, 144, 144, 149, 149, 171, 171, 175, 175, 184, 184, 228, 228, 240, 240, 241, 241, 254, 254, 282, 282, 282, 282, 294, 294, 297, 297, 304, 304, 327, 327, 342, 342, 390, 390, 407, 407, 412, 412, 419, 419, 419, 419, 437, 437, 445, 445, 470, 470, 484, 484, 493, 493, 506, 506, 574, 574, 591, 591, 599, 599, 662, 662, 671, 671, 721, 721]}, "dispersion_cm-1": {"(ζ, 0, 0)": {"ζ = 0": [0, 0, 0, 89, 97, 100, 107, 108, 146, 147, 160, 163, 178, 190, 201, 221, 225, 225, 229, 238, 246, 251, 255, 256, 256, 259, 267, 278, 280, 289, 290, 302, 324, 330, 345, 355, 363, 368, 373, 380, 390, 394, 399, 402, 425, 438, 440, 441, 442, 462, 470, 470, 470, 477, 479, 486, 487, 489, 514, 521, 551, 572, 573, 609, 614, 620, 634, 645, 647, 694, 702, 722], "ζ = 1/2*": [53, 68, 103, 104, 111, 117, 120, 138, 154, 160, 162, 177, 187, 195, 208, 213, 215, 215, 231, 232, 242, 249, 257, 259, 271, 277, 277, 278, 280, 299, 302, 302, 311, 335, 335, 339, 342, 359, 378, 378, 383, 394, 407, 415, 416, 417, 428, 439, 440, 445, 461, 463, 464, 468, 479, 482, 488, 492, 518, 521, 552, 557, 588, 592, 593, 609, 653, 658, 658, 697, 717, 721], "ζ = 1": [74, 74, 100, 100, 127, 127, 135, 135, 156, 156, 175, 175, 179, 179, 181, 181, 222, 222, 240, 240, 243, 243, 253, 253, 278, 278, 284, 284, 296, 296, 302, 302, 312, 312, 328, 328, 333, 333, 386, 386, 408, 408, 411, 411, 413, 413, 431, 431, 434, 434, 443, 443, 477, 477, 482, 482, 492, 492, 502, 502, 580, 580, 586, 586, 604, 604, 661, 661, 672, 672, 721, 721]}, "(0, ζ, 0)": {"ζ = 0": [0, 0, 0, 89, 100, 105, 107, 119, 142, 147, 160, 163, 178, 182, 201, 221, 225, 229, 238, 246, 247, 255, 256, 256, 259, 259, 263, 267, 278, 289, 302, 324, 330, 345, 349, 355, 363, 368, 369, 385, 390, 394, 396, 399, 402, 425, 438, 441, 442, 458, 470, 470, 477, 479, 486, 487, 489, 505, 506, 514, 521, 572, 609, 611, 614, 620, 634, 645, 647, 694, 702, 737], "ζ = 1/2*": [65, 67, 83, 95, 102, 123, 125, 137, 149, 149, 157, 165, 167, 188, 188, 200, 226, 235, 241, 242, 248, 248, 255, 265, 266, 270, 271, 274, 277, 296, 302, 312, 318, 331, 341, 347, 352, 363, 374, 385, 391, 395, 398, 409, 414, 429, 435, 435, 436, 442, 459, 460, 478, 479, 484, 484, 484, 492, 497, 537, 545, 550, 578, 608, 610, 613, 630, 666, 669, 680, 713, 735], "ζ = 1": [86, 86, 101, 101, 118, 118, 144, 144, 149, 149, 171, 171, 175, 175, 184, 184, 228, 228, 240, 240, 241, 241, 254, 254, 282, 282, 282, 282, 294, 294, 297, 297, 304, 304, 327, 327, 342, 342, 390, 390, 407, 407, 412, 412, 419, 419, 419, 419, 437, 437, 445, 445, 470, 470, 484, 484, 493, 493, 506, 506, 574, 574, 591, 591, 599, 599, 662, 662, 671, 671, 721, 721]}, "(0, 0, ζ)": {"ζ = 0": [0, 0, 0, 89, 97, 100, 105, 108, 142, 147, 160, 163, 178, 182, 201, 221, 225, 225, 229, 242, 246, 251, 255, 256, 256, 259, 259, 267, 278, 280, 302, 324, 330, 345, 355, 356, 363, 369, 373, 385, 390, 394, 394, 399, 402, 425, 438, 442, 458, 462, 470, 470, 477, 479, 482, 486, 487, 501, 506, 514, 521, 551, 572, 609, 611, 614, 620, 634, 647, 688, 694, 702], "ζ = 1/2*": [25, 35, 59, 77, 93, 99, 103, 113, 133, 138, 160, 162, 186, 189, 200, 216, 220, 229, 236, 239, 244, 246, 248, 257, 261, 262, 264, 272, 275, 286, 304, 317, 320, 335, 359, 360, 373, 374, 374, 382, 389, 391, 397, 397, 399, 416, 437, 440, 460, 462, 472, 473, 475, 480, 480, 486, 492, 505, 510, 512, 519, 543, 578, 602, 611, 620, 622, 627, 656, 680, 698, 702], "ζ = 1": [49, 49, 71, 71, 102, 102, 108, 108, 121, 121, 161, 161, 194, 194, 205, 205, 224, 224, 237, 237, 246, 246, 253, 253, 262, 262, 268, 268, 289, 289, 302, 302, 325, 325, 362, 362, 376, 376, 382, 382, 388, 388, 399, 399, 401, 401, 437, 437, 463, 463, 472, 472, 477, 477, 483, 483, 502, 502, 514, 514, 527, 527, 589, 589, 618, 618, 623, 623, 668, 668, 701, 701]}}, "density_of_states": {"bin_width_cm-1": 40, "percent_of_modes": [0, 2, 6, 6, 6, 7, 10, 8, 6, 6, 9, 9, 7, 2, 4, 4, 3, 3, 1]}, "mean_frequency_cm-1": 359, "mean_frequency_by_element_cm-1": {"Li": 327, "Ta": 183, "O": 439}, "debye_temperature_of_the_mean_frequency_K": 688, "widest_gap_cm-1": 0, "zero_point_energy_meV_per_atom": 66.7, "vibrational_free_energy_meV_per_atom": {"50 K": 67, "100 K": 65, "200 K": 58, "298 K": 42, "600 K": -40, "1000 K": -205}, "vibrational_entropy_J_per_K_mol_atoms": {"50 K": 0.9, "100 K": 3.8, "200 K": 11.3, "298 K": 18.2, "600 K": 33.2, "1000 K": 45.4}, "isochoric_heat_capacity_J_per_K_mol_atoms": {"50 K": 2.2, "100 K": 6.9, "200 K": 14.9, "298 K": 19.1, "600 K": 23.2, "1000 K": 24.3}, "isochoric_specific_heat_at_298_K_J_per_g_K": 0.473, "mean_on_site_force_constant_N_per_m": {"Li": 50, "Ta": 515, "O": 205}, "rms_displacement_along_one_axis_at_298_K_Å": {"Li": 0.145, "Ta": 0.058, "O": 0.078}, "rms_displacement_along_one_axis_at_0_K_Å": {"Li": 0.095, "Ta": 0.027, "O": 0.054}, "rms_displacement_by_axis_at_298_K_Å": {"Li": {"a": 0.136, "b": 0.174, "c": 0.119}, "Ta": {"a": 0.058, "b": 0.062, "c": 0.055}, "O": {"a": 0.077, "b": 0.081, "c": 0.076}}}, "ground_state": {"method": "r²SCAN", "program": "dft", "energy_above_hull_meV_per_atom": 103, "magnetic_order": "none"}, "notes_on_the_results": {"notes": ["The zone's boundary is listed only where a wave doubles the cell. The softest mode there has 76% of its kinetic energy on Ta and 18% on O, and moves the atoms mostly along a.", "The spectrum has no gap wider than 6 cm⁻¹.", "The remaining notes are on the crystal's structure and ground state.", "At its size, the gap in r²SCAN is typically 20 to 40% too narrow, by our tests, and can be under half the real one."]}, "run_times": {"this_property": ["r²SCAN single point, 90 runs: from 7 s (24 atoms, 256 k-points) to 1.8 min (48 atoms, 128 k-points) on 16 vCPUs, summing to 61 min.", "r²SCAN DFPT permittivity and Born charges with their ground state (24 atoms, 96 k-points, further k-points of its own for the field's response): 31 s on 16 vCPUs (Intel Xeon).", "phonopy, phonon spectrum and thermal properties from given force constants (24 atoms): 26 s on 4 vCPUs (Intel Xeon).", "phonopy, phonon density of states from given force constants (24 atoms): 11 s on 4 vCPUs (Intel Xeon).", "phonopy, phonon dispersion from given force constants (24 atoms): 2 s on 4 vCPUs (Intel Xeon).", "Together these used 16 vCPU-hours."]}}